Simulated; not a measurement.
{"property": "hyperfine couplings of a paramagnetic defect, as ESR and ENDOR would see them", "host": "rutile GeO₂", "formula": "GeO2", "defect": "Au on a site of Ge", "symbol": "Au_Ge", "charge": 0, "spin_S": "1/2", "method": "Every coupling is calculated by DFT, and not measured, in the plane-wave PAW program VASP 6.6.1 (a patched build), with the tensors as in Szász, Hornos, Marsman and Gali (Phys. Rev. B 88, 075202). Each is under its method's name: the screened hybrid HSE06; DD-PBE0, an unscreened hybrid with a share of 1/ε∞ = 0.249 of exact exchange (with ε∞ from r²SCAN in our DFT code); the meta-GGA r²SCAN; or the GGA PBEsol. With less exact exchange a trapped carrier tends to spread further. The cell has 144 sites, on r²SCAN's lattice from our DFT code, with the Γ point alone, a cutoff of 400 eV and the PAW files Au, Ge_d_GW and O. The starting structure and the spin came from an earlier search over sites, shapes and spins, in r²SCAN and HSE06 in our DFT code. Further HSE06 relaxations in that program led to a lower state, which is the one used here. HSE06 relaxed it at that spin, aiming at forces under 0.05 eV/Å. Each method was then made self-consistent at that one structure and spin, from HSE06's orbitals. The contact term includes VASP's perturbative term for the core's polarisation at Au and O, which VASP finds with a GGA's potential in every method. It leaves out the frozen core's polarisation at Ge. No quadrupole coupling is given for Au, as the field gradient there depends too much on the PAW file or on spin–orbit coupling. The calculation is scalar-relativistic, with no spin–orbit coupling, and so has no g shift and no orbital term. It has no vibrations either. Nuclear spins, moments and abundances are from EasySpin's table, after Stone (IAEA INDC(NDS)-0658 and 0650).", "lab_check": "For transition-metal guests' own nuclei, the method missed its check against 28 measured couplings: HSE06's median error in a coupling's size was 39%, with 8 within 30%. DD-PBE0's was 39%, r²SCAN's 51% and PBEsol's 48%. Even the 16 d³ and d⁵ ions of V to Fe, which have little orbital moment, were all too small in size in HSE06, by 30 to 57%. The 5 d⁷ and d⁸ ions of Co, Ni and Cu, whose orbital term is left out, were all too large, by 15 to 216%. For nuclei other than transition-metal guests' own, the method passed its check against 73 measured couplings of 45 centres: HSE06's median error in a coupling's size was 7%, with 65 within 30%. DD-PBE0's was 7%, r²SCAN's 10% and PBEsol's 19%. HSE06's median error in 16 measured quadrupole couplings' sizes was 8%, and 58 of 71 centres had the point group of their source's model. Signs weren't checked, and many of the measured values were read from abstracts or from others' tables. Another 8 measured centres have no finished calculation.", "known_error": "In tests in HSE06 on a few centres, the largest coupling of the atom with the most spin changed by up to 7% in a cell twice as large (5 centres, in SiC, AlN, Si₃N₄ and HfO₂), by up to 3% with a higher cutoff and finer grids (9 centres), and by under 1% when relaxed further (10). In the first two of those tests, weaker couplings changed by up to 11% and 6%. All of those were at the Γ point. For five more centres in smaller cells of InGaZnO₄, In₂O₃ and ZnO, three of them at a mean-value point, the higher cutoff and finer grids changed none by over 4%. In narrower gaps the spin reaches further, and the errors are larger: for Se⁺ in Si, in PBEsol, 512 sites on a mesh changed the nearest Si's coupling by about 20%, and a weaker one by over a factor of two. Each PAW file was tested on a few small radicals or free ions, against all-electron X2C in PySCF in the same functional, with the coupling's operator by our own code. Each isotope below has VASP's error in a for the worst test with s-like spin, and for the worst with pure p or d spin, whose a comes from polarisation alone, where there was such a test. Those errors are percentages of the all-electron HSE06 value, and a positive one lies on the side away from zero. With p or d spin, much of r²SCAN's and PBEsol's difference from HSE06 in a is this error in the core's treatment, so b and the atoms' spins compare the functionals more fairly. The field gradients weren't tested in that way. Quadrupole couplings of B, Zn, Ga, Ge and In may be somewhat off. Searching 47 defects again, with three times the random moves, found a state that was over 0.1 eV lower at 5 of their 154 stable charges (3%), all in oxides.", "definitions": "Couplings are for H = S·A·I, with the state's whole spin S, and include the sign of the isotope's magnetic moment. The isotropic part a is the contact term. The axial part b is half of the dipolar principal value of largest size, so an axial tensor has a + 2b along its axis and a − b across it. At g = 2, 28.0 MHz splits a line by 1 mT. Vzz is the electric field gradient's principal value of largest size, and η is |Vxx − Vyy|/|Vzz|. In the methods other than HSE06, b and Vzz are from the principal values whose axes lie nearest to HSE06's. An atom's spin is the net spin, in electrons, of all the space that is nearer to it than to any other atom, so a vacancy's is shared among its neighbours. The parts by angular momentum are those within its PAW sphere, which misses much of a diffuse orbital and can take in some of a neighbour's. Places are in Å from the defect's middle. They and the axes are in the Cartesian frame of the primitive cell below. A small v is a vacancy.", "notes": ["Spin lies in the d shell of Au. Except in high-spin d⁵ and octahedral d³, the missing orbital term can change its couplings by up to a factor of three, or even their sign."], "structure_in_HSE06": {"in_words": "One Au lies on a 6-fold site of Ge, with 6 O at 1.97 to 2.08 Å.", "atoms_as_element_x_y_z_spin": ["Au 0.00 0.00 0.00 0.47", "O 0.88 -0.88 1.54 0.03", "O -0.88 0.88 -1.54 0.03", "O -0.88 0.88 1.54 0.03", "O 0.88 -0.88 -1.54 0.03", "O 1.47 1.47 0.00 0.17", "O -1.47 -1.47 0.00 0.17"]}, "spin_on_all_atoms_by_element": {"HSE06": {"Au": 0.47, "Ge": 0.02, "O": 0.51}, "DD-PBE0": {"Au": 0.47, "Ge": 0.02, "O": 0.51}, "r²SCAN": {"Au": 0.46, "Ge": 0.03, "O": 0.51}, "PBEsol": {"Au": 0.42, "Ge": 0.04, "O": 0.53}}, "isotopes": {"¹⁹⁷Au": {"I": "3/2", "γ/2π_MHz/T": 0.741, "Q_barn": 0.547, "natural_abundance_percent": 100.0, "tests_on_radicals": {"with pure d spin": {"all_electron_a_in_HSE06_MHz": -179, "VASP's_error_percent": {"HSE06": -9, "PBEsol": 14}}, "with s-like spin": {"all_electron_a_in_HSE06_MHz": 2786, "VASP's_error_percent": {"HSE06": 5, "r²SCAN": 8, "PBEsol": 12}}, "VASP's_error_in_b_in_HSE06_percent": 25}}, "¹⁷O": {"I": "5/2", "γ/2π_MHz/T": -5.774, "Q_barn": -0.0256, "natural_abundance_percent": 0.038, "tests_on_radicals": {"with s-like spin": {"all_electron_a_in_HSE06_MHz": -275, "VASP's_error_percent": {"HSE06": 3, "r²SCAN": 15, "PBEsol": 6}}, "with pure p spin": {"all_electron_a_in_HSE06_MHz": -58.8, "VASP's_error_percent": {"HSE06": 5, "r²SCAN": 69, "PBEsol": 19}}, "VASP's_error_in_b_in_HSE06_percent": 2}}, "⁷³Ge": {"I": "9/2", "γ/2π_MHz/T": -1.49, "Q_barn": -0.19, "natural_abundance_percent": 7.73, "tests_on_radicals": {"with s-like spin": {"all_electron_a_in_HSE06_MHz": -209, "VASP's_error_percent": {"HSE06": -3, "r²SCAN": -4, "PBEsol": 0}}, "with pure p spin": {"all_electron_a_in_HSE06_MHz": -60.2, "VASP's_error_percent": {"HSE06": -12, "r²SCAN": -18, "PBEsol": 1}}, "VASP's_error_in_b_in_HSE06_percent": -1}}}, "about_the_shells": "No symmetry was imposed on the runs. The approximate point group has those of the crystal's operations that keep the nearby atoms within 0.07 Å (0.2 Å in a flexible network, if its bonds match), and the main spins and their couplings within 15%, in HSE06 or on a mesh if one was run. Spins and tensors are averaged over it, since the supercell and its k-point often have less symmetry than the defect. Where they split like nuclei by more than that, the group found is too low. A shell is the nuclei of one element that lie about as far from the defect's middle and whose principal values match within about 5% of the largest, by symmetry or by chance. Its values are their mean, and its place, neighbours and axis are those of one of them. Only the defect's own atoms, those with the most spin and the most strongly coupled are given, and none that lies nearly as close to the defect's image in the next cell. The values are for one frozen structure, whose spin can be gathered on fewer atoms than ESR finds. A real centre that hops or tunnels between like distortions shows their average, and one on another of the host's sites may differ.", "approximate_point_group": "D2h", "shells": [{"nucleus": "¹⁹⁷Au", "count": 1, "role": "the defect's own and the one with the most spin in HSE06", "place_Å": "0.00 0.00 0.00", "neighbours": "6 O at 1.97 to 2.08 Å", "spin_on_each_atom": {"HSE06": 0.469, "DD-PBE0": 0.471, "r²SCAN": 0.457, "PBEsol": 0.422}, "spin_in_its_sphere_in_HSE06": {"s": -0.003, "p": -0.01, "d": 0.472}, "isotropic_a_MHz": {"HSE06": -90.2, "DD-PBE0": -90.7, "r²SCAN": -72.9, "PBEsol": -40.8}, "core's_part_of_a_in_HSE06_MHz": -87.1, "axial_b_MHz": {"HSE06": 22.3, "DD-PBE0": 22.4, "r²SCAN": 21.2, "PBEsol": 20.3}, "principal_values_in_HSE06_MHz": [-120, -106, -45.5], "axis_of_b_in_HSE06": "0.71 0.71 0.00"}, {"nucleus": "¹⁷O", "count": 2, "place_Å": "-1.47 -1.47 0.00", "from_the_nearest_atom_with_the_most_spin_Å": 2.08, "neighbours": "2 Ge at 1.82 Å and 1 Au at 2.08 Å", "spin_on_each_atom": {"HSE06": 0.165, "DD-PBE0": 0.165, "r²SCAN": 0.163, "PBEsol": 0.157}, "spin_in_its_sphere_in_HSE06": {"s": 0.018, "p": 0.138}, "isotropic_a_MHz": {"HSE06": -155, "DD-PBE0": -155, "r²SCAN": -161, "PBEsol": -152}, "core's_part_of_a_in_HSE06_MHz": 21.1, "axial_b_MHz": {"HSE06": -27.5, "DD-PBE0": -27.4, "r²SCAN": -26.7, "PBEsol": -24.4}, "principal_values_in_HSE06_MHz": [-210, -128, -128], "axis_of_b_in_HSE06": "0.71 0.71 0.00", "quadrupole_coupling_eQVzz/h_MHz": {"HSE06": 8.5, "DD-PBE0": 8.48, "r²SCAN": 8.34, "PBEsol": 8.4}, "η_in_HSE06": 0.03}, {"nucleus": "¹⁷O", "count": 4, "place_Å": "0.88 -0.88 1.54", "from_the_nearest_atom_with_the_most_spin_Å": 1.97, "neighbours": "2 Ge at 1.86 to 1.91 Å and 1 Au at 1.97 Å", "spin_on_each_atom": {"HSE06": 0.029, "DD-PBE0": 0.029, "r²SCAN": 0.029, "PBEsol": 0.03}, "spin_in_its_sphere_in_HSE06": {"s": 0.002, "p": 0.025}, "isotropic_a_MHz": {"HSE06": -18.5, "DD-PBE0": -18.6, "r²SCAN": -19.8, "PBEsol": -14.6}, "core's_part_of_a_in_HSE06_MHz": 4.04, "axial_b_MHz": {"HSE06": -5.72, "DD-PBE0": -5.71, "r²SCAN": -5.56, "PBEsol": -5.45}, "principal_values_in_HSE06_MHz": [-29.9, -12.9, -12.7], "axis_of_b_in_HSE06": "0.39 -0.39 0.83", "quadrupole_coupling_eQVzz/h_MHz": {"HSE06": 10.3, "DD-PBE0": 10.3, "r²SCAN": 10.1, "PBEsol": 9.99}, "η_in_HSE06": 0.41}, {"nucleus": "¹⁷O", "count": 2, "place_Å": "-3.11 -3.11 0.00", "from_the_nearest_atom_with_the_most_spin_Å": 4.39, "neighbours": "3 Ge at 1.85 to 1.89 Å", "spin_on_each_atom": {"HSE06": 0.017, "DD-PBE0": 0.017, "r²SCAN": 0.019, "PBEsol": 0.022}, "spin_in_its_sphere_in_HSE06": {"s": 0.002, "p": 0.014}, "isotropic_a_MHz": {"HSE06": -19.9, "DD-PBE0": -19.9, "r²SCAN": -25.2, "PBEsol": -29.7}, "core's_part_of_a_in_HSE06_MHz": 2.02, "axial_b_MHz": {"HSE06": -3.04, "DD-PBE0": -3.02, "r²SCAN": -3.25, "PBEsol": -3.38}, "principal_values_in_HSE06_MHz": [-26.0, -16.9, -16.9], "axis_of_b_in_HSE06": "0.71 0.71 0.00", "quadrupole_coupling_eQVzz/h_MHz": {"HSE06": 7.77, "DD-PBE0": 7.75, "r²SCAN": 7.61, "PBEsol": 7.61}, "η_in_HSE06": 0.06}, {"nucleus": "⁷³Ge", "count": 4, "place_Å": "-2.24 -2.24 1.45", "from_the_nearest_atom_with_the_most_spin_Å": 3.49, "neighbours": "6 O at 1.82 to 1.92 Å", "spin_on_each_atom": {"HSE06": 0.003, "DD-PBE0": 0.003, "r²SCAN": 0.004, "PBEsol": 0.006}, "spin_in_its_sphere_in_HSE06": {"s": 0.001, "p": 0.002, "d": 0.001}, "isotropic_a_MHz": {"HSE06": -4.43, "DD-PBE0": -4.42, "r²SCAN": -8.43, "PBEsol": -14.5}, "axial_b_MHz": {"HSE06": -0.44, "DD-PBE0": -0.44, "r²SCAN": -0.44, "PBEsol": -0.46}, "principal_values_in_HSE06_MHz": [-5.31, -4.01, -3.98], "axis_of_b_in_HSE06": "-0.31 -0.31 0.90", "quadrupole_coupling_eQVzz/h_MHz": {"HSE06": 31.2, "DD-PBE0": 31.2, "r²SCAN": 29.4, "PBEsol": 28.4}, "η_in_HSE06": 0.35}, {"nucleus": "⁷³Ge", "count": 2, "place_Å": "0.00 0.00 2.93", "from_the_nearest_atom_with_the_most_spin_Å": 2.93, "neighbours": "6 O at 1.85 to 1.93 Å", "spin_on_each_atom": {"HSE06": 0.0, "DD-PBE0": 0.0, "r²SCAN": 0.0, "PBEsol": 0.0}, "spin_in_its_sphere_in_HSE06": {"s": -0.001, "p": -0.001}, "isotropic_a_MHz": {"HSE06": 1.81, "DD-PBE0": 1.79, "r²SCAN": 2.1, "PBEsol": 1.86}, "axial_b_MHz": {"HSE06": -0.06, "DD-PBE0": -0.06, "r²SCAN": -0.06, "PBEsol": -0.06}, "principal_values_in_HSE06_MHz": [1.87, 1.87, 1.69], "axis_of_b_in_HSE06": "0.00 0.00 1.00", "quadrupole_coupling_eQVzz/h_MHz": {"HSE06": -22.7, "DD-PBE0": -22.7, "r²SCAN": -21.0, "PBEsol": -20.3}, "η_in_HSE06": 0.83}, {"nucleus": "⁷³Ge", "count": 4, "place_Å": "2.22 -2.22 1.44", "from_the_nearest_atom_with_the_most_spin_Å": 3.46, "neighbours": "6 O at 1.88 to 1.91 Å", "spin_on_each_atom": {"HSE06": 0.001, "DD-PBE0": 0.001, "r²SCAN": 0.001, "PBEsol": 0.001}, "isotropic_a_MHz": {"HSE06": -0.61, "DD-PBE0": -0.61, "r²SCAN": -0.67, "PBEsol": -0.16}, "axial_b_MHz": {"HSE06": -0.09, "DD-PBE0": -0.09, "r²SCAN": -0.09, "PBEsol": -0.09}, "principal_values_in_HSE06_MHz": [-0.79, -0.54, -0.5], "axis_of_b_in_HSE06": "-0.71 0.71 -0.02", "quadrupole_coupling_eQVzz/h_MHz": {"HSE06": 17.2, "DD-PBE0": 17.2, "r²SCAN": 15.9, "PBEsol": 15.6}, "η_in_HSE06": 0.6}], "agreement_between_methods": {"about": "Each is against HSE06. The overlap is 1 − Σ|s − s′|/Σ(|s| + |s′|) over all atoms, and is 1 where their spins are the same. The counts and the mean are over the shells above that have a principal value of 5 MHz or more in HSE06, and the mean is of the changes' sizes, in the principal value whose axis lies nearest to that of HSE06's largest. DD-PBE0 has nearly HSE06's share of exact exchange in this host, so their agreement is little test.", "DD-PBE0": {"overlap_of_the_atoms'_spins": 1.0, "shells_with_the_same_sign_of_a": "5 of 5", "same_strongest_shell": true, "mean_change_in_the_largest_principal_value_percent": 0}, "r²SCAN": {"overlap_of_the_atoms'_spins": 0.98, "shells_with_the_same_sign_of_a": "5 of 5", "same_strongest_shell": true, "mean_change_in_the_largest_principal_value_percent": 24}, "PBEsol": {"overlap_of_the_atoms'_spins": 0.94, "shells_with_the_same_sign_of_a": "5 of 5", "same_strongest_shell": true, "mean_change_in_the_largest_principal_value_percent": 59}}, "host_crystal": {"space_group": "P4_2/mnm", "primitive_cell_Å": ["0.0000 0.0000 2.8701", "4.4116 0.0000 0.0000", "0.0000 4.4116 0.0000"], "supercell_matrix": [[3, 0, 2], [-3, 2, 0], [-3, 0, 2]], "nearest_image_Å": 12.3}, "run_times": ["a rough start in PBEsol or PBEsol+U, an HSE06 relaxation, and the couplings in HSE06 and then in the three other methods, in VASP (144 atoms): 6,469 s on 16 vCPUs (AMD EPYC)."]}